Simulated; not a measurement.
{"what": "The least recoil energy that knocks Ru off a surface, as in sputtering and in the ion step of plasma atomic layer etching", "surface": "bare Ru(0001), then modified (added O: 4 in the cell, or 5.3 per nm²)", "kick": "It's given to the Ru atom, along the outward normal.", "series": "Other records change the material, its ending, the modifier, its coverage, the kicked atoms or the angle.", "method": "Born–Oppenheimer molecular dynamics in plane-wave PAW DFT, with r²SCAN in VASP, a cutoff of 400 eV and no dipole correction. It has a shifted 2×2 mesh, Gaussian smearing of 0.2 eV, whose free energy it follows, and the PAW files O and Ru.", "search": "The kicked atoms are given one common velocity, and the rest start still, at 0 K. Velocity Verlet moves them on VASP's forces, with no thermostat and a time step that keeps each move under about 0.1 Å. As bonds stretch, the electrons are solved again from spin-polarised starts, and a lower state is taken. A trial near the threshold then goes back to about where that state became the lower. The energy that it still gains is added to the outward motion of the kicked atoms and their ligands. A trial ends once the leading atom has turned back, or has come clear, with whatever it carries, by 2.5 Å more than the covalent radii's sum and at least 4 Å, or by 0.8 Å less once it's over the whole slab and pulled by under 0.2 eV/Å. One that does neither in 1.6 ps or 700 steps, or that nears the slab's next image, counts as not leaving. One that is clear counts as leaving if it has energy to spare. That is its kinetic energy along the normal, less the binding that remains and the numerical drift of the total energy, of which a hot molecule, or one with atoms that weren't kicked, is charged only its rise's share. The binding comes from the slab and the fragment calculated apart, each neutral and as it stands. Kicks are tried until one that takes it off and one that doesn't lie within 6%. That assumes that a stronger kick never does less, which can fail where the atom runs into others or can take them with it. Where that seemed likely, a weaker kick was tried too.", "limits": "This is one site and one direction, and counts only the first flight. What leaves is taken to be neutral, and the electrons stay in their lowest state that was found. Their total spin is free to change, which a real flight may be too quick for, and would then cost more. There are no vibrations, which would spread the threshold, and no spin–orbit coupling, which would lower it for a heavy open-shell atom. It isn't the ion energy at which sputtering begins, since an ion passes on only part of its energy, and that has to be turned outwards.", "check_against_measurements": "Three thresholds in r²SCAN were checked against electron-beam damage. A threshold's largest part is the energy to free an atom, which was checked by 24 elements' cohesive energies, without zero-point or spin–orbit terms. In r²SCAN those are a mean of 0.36 eV (6%) off, and the differences between elements 0.51 eV (25%), of which 94% have the right sign. The three thresholds meet the marks that were set beforehand, but those differences miss theirs, of 20%, so a comparison between elemental solids is rough. Ru's own cohesive energy is 6.36 eV, 5.7% under the measured one (Kittel, 2005). Its bonds to other elements weren't checked.", "slab": "Ru₆₀O₄, over 76 Å². The slab was cut from the bulk crystal, with 5 atomic layers. The lowest 2 are held at the bulk's places. The modified layer is the lowest, in r²SCAN+rVV10 in our DFT code, of those that learned potentials proposed after 8,765 trial structures. A plasma leaves a layer that is less ordered, and often thicker. Its lattice is r²SCAN+rVV10's, from our DFT code. Its free atoms were relaxed in r²SCAN in VASP, to a largest force of 0.04 eV/Å.", "threshold_in_r²SCAN": {"eV": 10.9, "between_eV": [10.61, 11.19], "found": "as the middle of those two kicks, to within 2.7%", "the_Ru_leaves_just_above_it_as": "Ru", "ratio_to_the_frozen_removal_energy": 1.25}, "the_kicked_atoms": {"about": "In r²SCAN, before the kick. Bonds are judged by distance, up to 1.25 times the covalent radii's sum, but none is counted between a compound's cations, and only one for an H on a non-metal. Bader's charges scatter by about 0.1 e between like atoms.", "kicked_mass_Da": 101.1, "depth_of_the_Ru_under_the_highest_atom_Å": 1.21, "bonds_to_the_rest_Å": {"Ru–Ru": [2.58, 2.61, 2.64, 2.65, 2.69, 2.72, 2.75, 2.82, 2.87], "Ru–O": [2.02, 2.04]}, "in_the_way": "Going straight, a kicked Ru would pass 1.63 Å from O 62. They're 2.02 Å apart at rest, and their covalent radii sum to 2.12. So it probably has to squeeze past, and the threshold may not be a measure of its bonds alone.", "Bader_charges_e": {"the_kicked_Ru": 0.44, "mean_of_the_atoms_that_hold_it": {"O": -0.82, "Ru": 0.17}}}, "frozen_removal_energy": {"about": "The energy to take the kicked atoms far away with every atom frozen, theirs and the slab's, as single points on the r²SCAN structure. The slab and the free atoms are each neutral, and each the lowest that a few starting spins led to. The other methods start from r²SCAN's electronic states, and only rVV10 has long-range dispersion. Nothing relaxes, so it's more than a desorption energy.", "eV": {"r²SCAN": 8.72, "r²SCAN+rVV10": 9.16, "PBEsol": 10.41, "RPBE": 7.84}, "the_methods": "agree that it costs energy", "spread_eV": 2.57, "spread_%_of_r²SCAN's": 29.5, "moments_in_r²SCAN_μB": {"free Ru": 4, "the slab that is left": 0.0}}, "trials_in_r²SCAN": [{"kick_eV": 10.61, "outcome": "the Ru turned back", "after_fs": 279, "steps_calculated": 98, "highest_rise_Å": 4.15, "gained_by_changes_of_spin_state_eV": 0.01, "drift_of_the_total_energy_%_of_the_kick": 2.6}, {"kick_eV": 11.19, "outcome": "Ru leaves", "after_fs": 224, "steps_calculated": 81, "highest_rise_Å": 4.88, "kinetic_energy_along_the_normal_eV": 0.42, "binding_that_remains_eV": 0.25, "spare_eV": 0.17, "gained_by_changes_of_spin_state_eV": 0.01, "drift_of_the_total_energy_%_of_the_kick": 0.0}, {"kick_eV": 12.51, "outcome": "Ru leaves", "after_fs": 153, "steps_calculated": 59, "highest_rise_Å": 4.76, "kinetic_energy_along_the_normal_eV": 2.32, "binding_that_remains_eV": 0.24, "spare_eV": 2.05, "gained_by_changes_of_spin_state_eV": 0.01, "drift_of_the_total_energy_%_of_the_kick": 0.2}], "the_slowest_flight_that_left": {"about": "In r²SCAN, after the kick of 11.19 eV. The rise, the kinetic energy and the pull are along the normal, for the centre of mass of the kicked atoms with any ligands that hung on them, less any that have broken away. Their moment is that within the PAW spheres, which hold only part of it.", "columns": ["fs", "rise_Å", "kinetic_energy_eV", "the_cell's_potential_energy_eV", "pull_back_eV_per_Å", "moment_μB"], "rows": [[13.1, 0.58, 9.17, 1.64, 4.88, 0.0], [24.27, 1.03, 7.64, 2.44, 2.16, 2.01], [38.78, 1.56, 6.61, 4.14, 2.05, 2.82], [51.82, 2.01, 5.58, 5.19, 2.55, 2.97], [69.2, 2.54, 4.24, 6.1, 2.36, 2.86], [87.2, 3.01, 3.1, 6.96, 2.56, 2.85], [111.2, 3.52, 1.74, 8.7, 2.44, 2.88], [144.2, 4.03, 0.94, 9.31, 0.98, 3.34], [186.2, 4.52, 0.53, 9.82, 0.38, 3.43]], "hardest_pull_eV_per_Å": 5.02, "at_a_rise_of_Å": 0.5, "as_Ru_comes_clear": {"angle_from_the_normal_deg": 33, "kinetic_energy_of_its_sideways_motion_eV": 0.18, "kinetic_energy_of_the_slab_eV": 1.72, "largest_move_of_an_atom_of_the_slab_Å": 0.37}}, "least_energy_of_a_particle_that_could_give_the_kick": {"about": "By the kinematics of one elastic head-on collision, from the r²SCAN threshold. They hold only for one direct hit from behind the atom, as by an electron that has crossed a thin foil, and aren't thresholds for a plasma's ions.", "an_ion_eV": {"He": 74.4, "Ne": 19.6, "Ar": 13.4, "Kr": 11.0, "Xe": 11.1}, "an_electron_keV": 369.0}, "tests_of_the_method": {"The frozen removal energy in r²SCAN on a shifted 4×4 mesh": {"eV": 8.73, "difference_eV": 0.0, "difference_%": 0.1}, "The whole search in PBEsol, on the slab relaxed in it at the same lattice": {"eV": 13.6, "difference_eV": 2.7, "difference_%": 24.7, "between_eV": [13.23, 13.96]}, "The whole search in RPBE, on the slab relaxed in it at the same lattice": {"eV": 9.27, "difference_eV": -1.63, "difference_%": -15.0, "between_eV": [9.02, 9.517], "what_leaves_instead": "RuO"}}, "structure": {"about": "In Å, with atoms counted from 0.", "cell": [[9.343, 0.0, 0.0], [-4.671, 8.091, 0.0], [0.0, 0.0, 23.7]], "symbols": ["Ru", "Ru", "Ru", "Ru", "Ru", "Ru", "Ru", "Ru", "Ru", "Ru", "Ru", "Ru", "Ru", "Ru", "Ru", "Ru", "Ru", "Ru", "Ru", "Ru", "Ru", "Ru", "Ru", "Ru", "Ru", "Ru", "Ru", "Ru", "Ru", "Ru", "Ru", "Ru", "Ru", "Ru", "Ru", "Ru", "Ru", "Ru", "Ru", "Ru", "Ru", "Ru", "Ru", "Ru", "Ru", "Ru", "Ru", "Ru", "Ru", "Ru", "Ru", "Ru", "Ru", "Ru", "Ru", "Ru", "Ru", "Ru", "Ru", "Ru", "O", "O", "O", "O"], "positions": [[-1.557, 5.394, 2.0], [3.114, 0.0, 2.0], [0.779, 1.348, 2.0], [0.779, 4.045, 2.0], [0.779, 6.742, 2.0], [3.114, 2.697, 2.0], [3.114, 5.394, 2.0], [7.786, 0.0, 2.0], [5.45, 1.348, 2.0], [5.45, 4.045, 2.0], [-3.893, 6.742, 2.0], [-1.557, 2.697, 2.0], [-0.779, 4.045, 4.126], [-0.779, 6.742, 4.126], [1.557, 0.0, 4.126], [1.557, 2.697, 4.126], [1.557, 5.394, 4.126], [3.893, 1.348, 4.126], [3.893, 4.045, 4.126], [3.893, 6.742, 4.126], [6.228, 0.0, 4.126], [6.228, 2.697, 4.126], [-3.114, 5.394, 4.126], [-0.779, 1.348, 4.126], [-1.558, 5.388, 6.222], [3.112, -0.008, 6.256], [0.775, 1.34, 6.252], [0.778, 4.032, 6.263], [0.776, 6.735, 6.227], [3.116, 2.688, 6.229], [3.113, 5.384, 6.258], [7.78, -0.005, 6.222], [5.442, 1.339, 6.262], [5.45, 4.04, 6.251], [-3.899, 6.736, 6.264], [-1.563, 2.691, 6.26], [-0.761, 4.022, 8.417], [-0.765, 6.773, 8.432], [1.578, -0.001, 8.382], [1.546, 2.704, 8.428], [1.562, 5.404, 8.358], [3.905, 1.328, 8.394], [3.898, 4.062, 8.43], [3.906, 6.719, 8.419], [6.203, 0.001, 8.426], [6.23, 2.688, 8.384], [-3.128, 5.4, 8.41], [-0.769, 1.371, 8.417], [-1.559, 5.407, 10.409], [3.168, -0.046, 10.588], [0.696, 1.417, 10.514], [0.738, 3.957, 10.52], [0.748, 6.787, 10.512], [3.108, 2.706, 10.481], [3.215, 5.379, 10.516], [7.768, 0.011, 10.413], [5.451, 1.279, 10.576], [5.425, 4.148, 10.508], [-3.954, 6.653, 10.515], [-1.445, 2.705, 10.516], [1.573, 5.388, 11.663], [6.298, 2.783, 11.67], [3.839, 1.436, 11.793], [1.45, -0.016, 11.679]], "held_atoms": [0, 1, 2, 3, 4, 5, 6, 7, 8, 9, 10, 11, 12, 13, 14, 15, 16, 17, 18, 19, 20, 21, 22, 23], "kicked_atoms": [49], "direction_of_the_kick": [0, 0, 1], "moves_of_over_0.2_Å_by_the_end_of_the_trial_at_11.19_eV": {"Ru 49": [0.32, 0.53, 4.88], "Ru 53": [0.05, -0.17, 0.1], "O 63": [-0.32, -0.06, 0.18]}}, "run_times": ["r²SCAN relaxation in VASP (64 atoms): 1,491 s on 32 vCPUs (Intel Xeon).", "single point in VASP (r²SCAN), 6 runs (63 to 64 atoms): 562 to 1,309 s each on 32 vCPUs (AMD EPYC).", "single points of a free atom or molecule in VASP, in several spin states (r²SCAN) (1 atoms): 631 s on 16 vCPUs (AMD EPYC).", "a leg of a r²SCAN trajectory in VASP, 17 runs (64 atoms): 1,638 to 9,136 s each on 32 vCPUs (AMD EPYC, Intel Xeon).", "PBEsol relaxation in VASP (64 atoms): 560 s on 32 vCPUs (AMD EPYC).", "a leg of a PBEsol trajectory in VASP, 4 runs (64 atoms): 1,918 to 9,051 s each on 32 vCPUs (AMD EPYC).", "single point in VASP (PBEsol) (63 atoms): 319 s on 32 vCPUs (AMD EPYC).", "single points of a free atom or molecule in VASP, in several spin states (PBEsol) (1 atoms): 289 s on 16 vCPUs (AMD EPYC).", "RPBE relaxation in VASP (64 atoms): 754 s on 32 vCPUs (Intel Xeon).", "a leg of a RPBE trajectory in VASP, 9 runs (64 atoms): 1,644 to 9,171 s each on 32 vCPUs (AMD EPYC).", "single point in VASP (RPBE), 4 runs (62 to 63 atoms): 427 to 591 s each on 32 vCPUs (AMD EPYC).", "single points of a free atom or molecule in VASP, in several spin states (RPBE), 4 runs (1 to 2 atoms): 95 to 276 s each on 16 vCPUs (AMD EPYC, Intel Xeon).", "single points in VASP (r²SCAN, r²SCAN+rVV10, PBEsol, RPBE), 2 runs (63 to 64 atoms): 439 to 701 s each on 32 vCPUs (AMD EPYC, Intel Xeon).", "single points of a free atom or molecule in VASP, in several spin states (r²SCAN, r²SCAN+rVV10, PBEsol, RPBE) (1 atoms): 620 s on 16 vCPUs (AMD EPYC).", "r²SCAN single point in VASP, with Bader's charges by critic2 (64 atoms): 227 s on 32 vCPUs (Intel Xeon)."]}